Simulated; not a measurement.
{"material": "amorphous Al₂SiO₅", "defect": "H in place of O", "method": "These results are calculated by density functional theory, in the hybrid HSE06 unless a key names another functional. The film is modelled by 6 periodic cells, with no surface, which were chosen from 8 for a low energy, a wide gap and few dangling bonds. First the learned potential PET-MAD-S 1.6 quenched them from the melt at about 70 K/ps, with springs to keep hot anions from pairing. r²SCAN then aged each by keeping whichever of over 100 local disturbances lowered it, and r²SCAN+rVV10 relaxed it to zero stress. Plain r²SCAN then relaxed its atoms once more. Each site is a random O atom of a cell. The film only relaxes about the defect, and isn't melted or annealed with it, so an impurity that was there during growth may be bonded otherwise. Our plane-wave PAW DFT code relaxed each charge at fixed volume and spin, first in r²SCAN (500 eV) from distorted starts and from the neighbouring charges' structures, and then in HSE06 (450 eV) from the best of those, at the k-point (¼, ¼, ¼), with Γ too for the band edges. Spin–orbit coupling and zero-point motion are left out. Charged cells have Kumagai and Oba's correction, and vertical levels that of Gake et al., both in our own code, with the film's dielectric constants from perturbation theory in r²SCAN, at Γ in one to three of its cells.", "known_error": "In our tests, mostly on vacancies, H and main-group guests in oxides and nitrides, a site's thermodynamic level in HSE06 moved by 0.05 eV in VASP at the same structures (root mean square), by 0.2 in a cell four times as large, and by 0.2 with 60% more starts, which moved a mean of six sites by 0.1. Most hardly moved, and a few by 1 eV or more. Those starts moved HSE06's vertical levels by 0.4 eV, and formation energies in both HSE06 and r²SCAN by 0.2, apart from two sites in Si₃N₄. Where we compared them, HSE06's gaps of such cells lay from about 1.5 eV under measured ones (SiO₂ and AlN) to about 1 over (Nb₂O₅), so whether a level near an edge is in a real film's gap isn't settled.", "check_against_measurements": "In HSE06, eleven vertical levels in amorphous oxides were 0.9 eV from measured absorption, photoemission and detrapping energies (root mean square), which misses our bar of 0.6, though an absorption also has the attraction that these leave out. The error in a change was 1.2 eV, against 2.1 for predicting none. HSE06's thermodynamic levels in two silicate glasses failed against redox potentials in melts: under 80% of pairs were in order, and changes were worse than predicting none. A melt compensates each charge and these cells don't, and the errors follow the defect's charge, by about 1 eV for each unit.", "warnings": ["Some of these results are doubtful; see the notes after them."], "definitions": "A level is the Fermi level at which two relaxed charges are equal in energy, whatever barrier lies between them. A vertical level keeps the atoms of its first charge, and has no attraction between electron and hole. Each method's edges are its own highest filled and lowest empty levels of the same cell with nothing added. They can be tail states, and they and the film's own traps can lie on the miscoordinated atoms that a fast quench leaves. U is the level at which a charge gains an electron less that at which it loses one. It is given only at sites where every carrier is on or beside the defect, so its mean needn't be the difference of the mean levels. A carrier counts as spread if under about half of it lies in a sphere of 15 atoms' volume. So small a cell can't hold a shallow, hydrogen-like state. A state with no unpaired electron is spin-restricted. Each method has its own state of each charge, which is the lowest that it found, except that one with a spread carrier has to be 0.7 eV lower to count, and one with a carrier trapped elsewhere 0.5 eV. Charges that weren't tried can be lower, as the film itself can trap further carriers. A bond is any contact within 0.45 Å of the covalent radii's sum that no third atom bridges at over 80°. Formation energies have the Fermi level at the method's own valence edge, and exchange atoms with H₂ molecules and O₂ molecules. They leave out what the glass itself gained, where undoing the defect shows a gain. An atom's spin or share is that in its Voronoi cell.", "charges_tried": ["+1", "0", "−1"], "site": "1 of 6", "place_angstrom": [0.13, 1.73, 8.78], "bonds_of_the_O_that_was_there_in_r2scan": "Al at 1.75, Al at 1.85, Al at 2.00 Å", "the_host_cells_atoms_by_number_of_bonds_in_r2scan": {"Al": {"4": 12, "5": 13, "6": 3}, "O": {"2": 24, "3": 45, "4": 1}, "Si": {"4": 14}}, "structure_before_relaxing_made_from_the_r2scan_host": {"lattice_angstrom": [[10.888, -0.079, 0.118], [-0.082, 11.377, -0.015], [0.118, -0.008, 10.495]], "positions_angstrom": {"Al1": [5.5, 3.49, 6.56], "Al2": [3.25, 6.73, 4.83], "Al3": [6.66, 0.63, 7.4], "Al4": [4.6, 1.28, 4.13], "Al5": [5.58, 9.27, 8.54], "Al6": [2.95, 8.2, 7.09], "Al7": [7.07, 10.8, 4.66], "Al8": [3.41, 3.93, 8.96], "Al9": [7.32, 7.3, 9.79], "Al10": [5.55, 6.61, 2.05], "Al11": [2.22, 10.09, 4.27], "Al12": [3.29, 8.35, 0.02], "Al13": [9.61, 1.82, 4.29], "Al14": [3.8, 2.05, 1.01], "Al15": [4.62, 9.95, 5.51], "Al16": [9.02, 7.96, 2.28], "Al17": [9.33, 3.24, 0.22], "Al18": [4.74, 3.98, 3.48], "Al19": [0.73, 3.46, 8.5], "Al20": [0.29, 7.69, 0.63], "Al21": [0.45, 5.85, 3.08], "Al22": [9.62, 0.6, 8.81], "Al23": [5.57, 4.76, 10.39], "Al24": [9.42, -0.14, 6.18], "Al25": [1.47, 1.46, 10.24], "Al26": [2.8, 3.67, 5.83], "Al27": [2.96, 6.21, 1.85], "Al28": [4.69, -0.07, 9.98], "O29": [5.91, 11.35, 5.91], "O30": [1.87, 6.25, 0.49], "O31": [9.1, 10.78, 9.96], "O32": [1.72, 8.86, 0.59], "O33": [4.51, 9.3, 7.14], "O34": [0.99, 4.33, 2.47], "O35": [4.35, 5.15, 2.04], "O36": [3.22, 8.73, 5.03], "O37": [10.42, 9.11, 1.55], "O38": [6.43, 4.31, 2.99], "O39": [10.54, 5.6, 7.31], "O40": [1.7, 6.98, 6.1], "O41": [3.65, 11.17, 4.59], "O42": [5.31, 0.79, 0.88], "O43": [8.51, 4.02, 7.63], "O44": [0.67, 11.32, 0.34], "O45": [1.83, 0.62, 6.98], "O46": [5.75, 11.18, 8.64], "O47": [1.2, 3.31, 6.74], "O48": [8.55, 3.14, 4.03], "O49": [3.86, 3.46, 7.25], "O50": [7.46, 1.96, 1.91], "O51": [10.23, 4.3, 9.44], "O52": [8.65, 0.37, 4.58], "O53": [5.95, 7.41, 8.39], "O54": [10.65, 5.82, 4.75], "O55": [7.1, 9.13, 9.48], "O56": [8.29, 8.26, 0.65], "O57": [6.04, 5.1, 6.8], "O58": [0.31, 7.16, 9.46], "O59": [4.07, 7.54, 1.37], "O60": [4.59, 5.35, 8.96], "O61": [3.29, 0.87, 10.16], "O62": [10.76, 2.5, 0.82], "O63": [1.71, 10.34, 2.67], "O64": [2.11, 6.65, 3.3], "O65": [5.18, 2.76, 5.01], "O66": [10.33, 6.69, 2.04], "O67": [6.23, 6.29, 0.43], "O68": [0.82, 10.29, 5.3], "O69": [8.49, 6.39, 8.93], "O70": [5.0, 6.9, 3.96], "O71": [6.0, 9.29, 4.45], "O72": [4.32, 2.37, 2.73], "O73": [2.09, 2.12, 1.46], "O74": [2.94, 7.51, 8.95], "O75": [10.37, 10.71, 7.55], "O76": [4.47, 9.56, 9.96], "O77": [8.22, 9.8, 5.94], "O78": [1.95, 5.09, 8.53], "O79": [2.09, 2.92, 9.43], "O80": [8.64, 4.15, 1.52], "O81": [7.24, 10.61, 1.37], "O82": [10.53, 1.4, 5.81], "O83": [4.4, 3.42, 10.45], "O84": [9.08, 8.65, 3.85], "O85": [10.01, 7.87, 6.25], "O86": [4.07, 6.78, 6.61], "O87": [3.51, 4.82, 4.71], "O88": [7.44, 7.35, 5.41], "O89": [6.46, 2.4, 7.64], "O90": [2.37, 2.19, 4.96], "O91": [6.1, 0.36, 3.41], "O92": [8.39, 0.65, 7.43], "O93": [6.95, 4.0, 9.73], "O94": [1.82, 9.41, 7.62], "O95": [7.05, 7.41, 2.75], "O96": [10.97, 1.81, 3.29], "O97": [8.54, 2.11, 9.55], "Si98": [5.19, 6.17, 7.63], "Si99": [6.59, 0.62, 1.87], "Si100": [9.37, 5.23, 8.34], "Si101": [0.11, 6.65, 5.99], "Si102": [1.21, 1.78, 6.04], "Si103": [7.61, 3.11, 8.62], "Si104": [8.76, 8.36, 5.39], "Si105": [0.76, 2.8, 2.06], "Si106": [6.39, 7.7, 4.22], "Si107": [1.0, 10.53, 6.9], "Si108": [7.76, 3.45, 2.67], "Si109": [1.74, 6.44, 9.34], "Si110": [7.97, 9.81, 0.13], "Si111": [0.88, 10.13, 1.33], "H112": [0.13, 1.73, 8.78]}}, "gap_in_hse06_ev": 5.77, "gap_in_r2scan_ev": 4.63, "levels": [{"charges": "+1/0", "above_valence_edge_in_hse06_ev": 5.55, "below_conduction_edge_in_hse06_ev": 0.23, "above_valence_edge_in_r2scan_ev": 4.63, "notes_on_hse06": ["Here a carrier lies mainly on the film's atoms beyond the defect's first neighbours at charge 0, in a trap that the film has anyway or that the defect made."]}, {"charges": "0/−1", "above_valence_edge_in_hse06_ev": 4.4, "below_conduction_edge_in_hse06_ev": 1.38, "above_valence_edge_in_r2scan_ev": 3.67, "notes_on_hse06": ["Here a carrier lies mainly on the film's atoms beyond the defect's first neighbours at charge 0 and −1, in a trap that the film has anyway or that the defect made."]}, {"charges": "+1/−1", "above_valence_edge_in_hse06_ev": 4.97, "below_conduction_edge_in_hse06_ev": 0.8, "above_valence_edge_in_r2scan_ev": 4.15, "notes_on_hse06": ["Here a carrier lies mainly on the film's atoms beyond the defect's first neighbours at charge −1, in a trap that the film has anyway or that the defect made."]}], "states_in_hse06": [{"charge": "+1", "unpaired_electrons": 0, "lowest_of_the_charges_tried_at_fermi_levels": "below 4.97 eV", "formation_energy_in_hse06_ev": 0.61, "formation_energy_in_r2scan_ev": 1.68, "correction_included_in_hse06_ev": 0.19, "bonds_of_the_added_H": "Al at 1.61 Å", "unpaired_electrons_tried_in_either_method": [0], "starts": {"HSE06": 1, "r²SCAN": 8}, "largest_force_ev_per_angstrom": 0.013, "relaxed_positions_of_atoms_that_moved_over_0.15_angstrom": {"Al19": [0.77, 3.97, 8.28], "O45": [1.73, 0.7, 7.09], "O79": [1.86, 2.91, 9.19], "H112": [0.0, 1.51, 8.78]}}, {"charge": "0", "unpaired_electrons": 1, "carriers": "some trapped elsewhere in the film", "formation_energy_in_hse06_ev": 6.15, "formation_energy_in_r2scan_ev": 6.31, "bonds_of_the_added_H": "Al at 1.70 Å", "atoms_with_most_spin": [{"atom": "Al26", "spin": 0.44, "from_the_added_atom_angstrom": 4.5, "bonds": "O at 1.80, O at 1.82, O at 1.84, O at 2.06 Å"}, {"atom": "Al2", "spin": 0.18, "from_the_added_atom_angstrom": 7.0, "bonds": "O at 1.85, O at 1.87, O at 1.90, O at 1.95, O at 2.23 Å"}], "other_minima": [{"uncorrected_energy_over_this_in_hse06_ev": 0.11, "unpaired_electrons": 1}, {"uncorrected_energy_over_this_in_hse06_ev": 0.42, "unpaired_electrons": 1, "carriers": "some spread over the cell"}], "unpaired_electrons_tried_in_either_method": [1], "starts": {"HSE06": 3, "r²SCAN": 11}, "largest_force_ev_per_angstrom": 0.032, "relaxed_positions_of_atoms_that_moved_over_0.15_angstrom": {"Al1": [5.35, 3.53, 6.41], "Al2": [3.09, 6.87, 4.98], "Al3": [6.4, 0.88, 7.08], "Al4": [4.83, 1.14, 4.25], "Al6": [2.85, 8.24, 7.29], "Al7": [7.12, 10.6, 4.63], "Al14": [3.95, 2.02, 1.12], "Al18": [4.93, 3.98, 3.25], "Al19": [0.76, 3.63, 8.46], "Al22": [9.39, 0.66, 8.69], "Al25": [1.71, 1.44, 10.44], "Al26": [2.76, 3.84, 5.72], "Al28": [4.82, -0.01, 9.93], "O29": [5.97, 10.95, 5.91], "O38": [6.58, 4.22, 2.82], "O40": [1.63, 7.17, 6.24], "O42": [5.48, 0.83, 0.84], "O45": [1.71, 0.73, 7.03], "O46": [5.67, 11.27, 8.46], "O47": [1.05, 3.37, 6.76], "O50": [7.65, 1.85, 1.95], "O61": [3.42, 0.85, 10.34], "O62": [10.93, 2.44, 0.66], "O64": [2.15, 6.52, 3.4], "O65": [5.62, 1.95, 5.61], "O70": [5.04, 6.75, 3.91], "O71": [6.0, 9.13, 4.36], "O72": [4.53, 2.28, 2.84], "O73": [2.21, 2.21, 1.54], "O78": [1.95, 5.03, 8.73], "O79": [2.02, 2.68, 9.22], "O80": [8.88, 4.03, 1.54], "O87": [4.37, 4.12, 4.87], "O89": [6.28, 2.52, 7.87], "O90": [2.23, 2.31, 4.94], "O91": [6.19, 0.21, 3.38], "O92": [8.21, 0.73, 7.29], "O93": [6.98, 4.02, 9.95], "O94": [1.76, 9.53, 7.74], "O96": [10.88, 1.68, 3.11], "Si103": [7.49, 3.15, 8.73], "Si108": [7.92, 3.36, 2.64], "Si109": [1.77, 6.42, 9.49], "H112": [-0.21, 1.84, 8.51]}}, {"charge": "−1", "unpaired_electrons": 0, "carriers": "some trapped elsewhere in the film", "lowest_of_the_charges_tried_at_fermi_levels": "above 4.97 eV", "formation_energy_in_hse06_ev": 10.55, "formation_energy_in_r2scan_ev": 9.97, "correction_included_in_hse06_ev": 0.45, "bonds_of_the_added_H": "Al at 1.67 Å", "shortest_new_or_shortened_unbridged_contacts_between_the_films_cations": ["Al2–Al26 at 2.62 Å"], "trapped_pairs": [{"what": "a pair of electrons", "mainly_on": [{"atom": "Al26", "share": 0.34, "from_the_added_atom_angstrom": 4.9, "bonds": "O at 1.82, O at 1.86, O at 1.89, Al at 2.62 Å"}, {"atom": "Al2", "share": 0.27, "from_the_added_atom_angstrom": 6.7, "bonds": "O at 1.88, O at 1.95, O at 1.96, O at 2.07, Al at 2.62 Å"}]}], "unpaired_electrons_tried_in_either_method": [0, 2], "starts": {"HSE06": 1, "r²SCAN": 19}, "largest_force_ev_per_angstrom": 0.011, "relaxed_positions_of_atoms_that_moved_over_0.15_angstrom": {"Al1": [5.34, 3.5, 6.42], "Al2": [2.82, 6.61, 5.12], "Al3": [6.38, 0.85, 7.08], "Al4": [4.81, 1.13, 4.26], "Al6": [2.86, 8.28, 7.23], "Al7": [7.11, 10.6, 4.63], "Al14": [3.94, 2.01, 1.12], "Al15": [4.63, 9.75, 5.46], "Al17": [9.41, 3.11, 0.15], "Al18": [4.96, 3.98, 3.2], "Al19": [0.76, 3.64, 8.49], "Al22": [9.39, 0.64, 8.68], "Al25": [1.7, 1.45, 10.45], "Al26": [2.84, 4.03, 5.58], "Al27": [3.02, 6.33, 1.96], "O29": [5.97, 10.9, 5.93], "O38": [6.57, 4.21, 2.66], "O40": [1.53, 7.2, 6.35], "O42": [5.48, 0.81, 0.84], "O43": [8.37, 4.01, 7.75], "O45": [1.71, 0.78, 6.97], "O46": [5.67, 11.26, 8.47], "O47": [0.88, 3.37, 6.81], "O49": [3.71, 3.53, 7.18], "O50": [7.66, 1.82, 1.94], "O54": [10.63, 5.96, 4.8], "O61": [3.4, 0.83, 10.36], "O62": [10.95, 2.46, 0.66], "O65": [5.61, 1.88, 5.66], "O70": [5.2, 6.66, 3.8], "O71": [6.01, 9.1, 4.33], "O72": [4.54, 2.26, 2.83], "O73": [2.2, 2.22, 1.56], "O78": [1.94, 5.03, 8.75], "O79": [2.03, 2.67, 9.22], "O80": [8.91, 3.99, 1.52], "O85": [9.92, 7.89, 6.39], "O86": [3.93, 6.78, 6.73], "O87": [4.54, 4.02, 4.85], "O89": [6.24, 2.49, 7.89], "O90": [2.21, 2.45, 4.94], "O91": [6.18, 0.2, 3.38], "O92": [8.21, 0.72, 7.29], "O93": [6.94, 3.99, 9.98], "O94": [1.8, 9.6, 7.73], "O95": [7.21, 7.38, 2.67], "O96": [10.85, 1.72, 3.09], "Si101": [0.01, 6.69, 6.11], "Si102": [1.12, 1.97, 6.04], "Si103": [7.44, 3.13, 8.76], "Si106": [6.49, 7.55, 4.15], "Si108": [7.92, 3.35, 2.59], "H112": [-0.2, 1.77, 8.62]}}], "notes_on_the_results": {"warnings": ["HSE06 often shares a hole between two O in silica, as at five of our six sites of Al there, where spin resonance finds it on one."]}}